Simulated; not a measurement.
{"material": "ScNiP", "space_group": "Pnma (62)", "method": "Plane-wave PAW DFT in our DFT code, on a perfect, fully ordered crystal, which may really be disordered, or stable only at another pressure or temperature. The main method, r²SCAN, relaxed it at 0 K within its space group, and searched its primitive cell for a lower electronic or magnetic state. Its Fermi surface is in r²SCAN, PBEsol, LAK (the meta-GGA of Lebeda, Aschebrock and Kümmel) and HSE06, all from that structure and any moments, with no further search. Spin–orbit coupling is left out unless it's named. The interpolated bands were cut into sheets at a row of energies, for a thermal mean at 295 K, and Chambers's formula was summed over the electrons' semiclassical orbits on them, without magnetic breakdown. Except in any section on phonons, the scattering isn't calculated. Every state is assumed to have either the same mean free path λ or the same relaxation time, whose size then cancels from the weak-field Hall coefficient. The Hall tensors for assumed scattering in r²SCAN, PBEsol, LAK and HSE06, at 295 K, and any bands' parts of them, come instead from further runs, in which our own code summed the weak-field limit of Chambers's formula over the sheets' triangles, with no orbits. Those sheets were cut at the usual accuracy.", "definitions": "The Hall tensor R is that of E = (R B) × J, and is negative for electrons. Its mean is a third of its trace. The Hall density is 1/|eR|, from that mean, and counts the carriers only for a single round pocket. ρλ is the resistivity times an equal path, and its mean is that of the mean conductivity. The Hall mobility is the size of the mean R over the mean resistivity, so in an anisotropic metal it mixes directions. It's left out where the anisotropy is extreme, or puts it above the mobility for every choice of axes. The ballistic conductance is per area of the named plane. x lies along a, y in the plane of a and b, and z at right angles to both.", "tests": "Our tests, as shares of a Hall tensor's largest component (or of 0.5e-10 m³/C, if that is more), for assumed scattering: in the main method, finer meshes and sheets moved about 4,000 metals' tensors at 0 K by a median 0.3%, about one in 100 by over 10%, and the worst by 56%. Our own sum over the triangles stands in for the orbits where the usual sheets failed, where ρλ differs over tenfold between directions, or where the tensors at 0 and 295 K lie very far apart. In PBEsol, VASP with BoltzTraP2 repeated 131 cells of up to 8 atoms within a median 2.5% for equal paths and 5% for equal times, though a tenth were over about 20% off, and the worst 73%. The finer settings moved the mean transverse magnetoresistance at 100 T nm by a median 0.3% of itself and up to 20%, where it's over 0.001%. HSE06's k-mesh is twice as coarse as the others', and neither it nor the phonons' meshes were tested.", "lab_check": "Our Hall coefficients missed their lab check, which was fixed beforehand for equal paths. In 15 nonmagnetic compounds at room temperature, two of them silicides and none an aluminide, the main method's differed from the measured ones by a median 59%, with one sign wrong, and 5 of 14 elements' signs were wrong too. For equal times the compounds' differed by 57%, with no sign wrong. With the phonons' own scattering they differed by 39%, with no sign wrong, in the 14 that gave a value. Most of the measurements are of films or were read off figures, and three doubtful ones were left out. Other studies of three of our worst misses, which we looked for only afterwards, differ from those used by up to tenfold and lie nearer to ours, so these figures may overstate our errors up to twofold.", "series": ["Crystals in Pnma with 4 Ni, 4 P and 4 X in the primitive cell: Hall coefficients", "Crystals in Pnma with 4 Ni, 4 Sc and 4 X in the primitive cell: Hall coefficients"], "doubts": ["Some of these results are doubtful; see the notes after them."], "with_the_phonons'_scattering": "Its phonons weren't calculated, so its stability is unchecked too.", "Hall_coefficient_at_295_K_for_assumed_scattering_1e-10_m3_C": {"r²SCAN": {"equal_mean_free_paths": {"field along a": -387.0, "field along b": 10.3, "field along c": 248.0, "mean": -43.1}, "equal_relaxation_times": {"field along a": -360.0, "field along b": 147.0, "field along c": 452.0, "mean": 79.5}}, "PBEsol": {"equal_mean_free_paths": {"field along a": -273.0, "field along b": 0.839, "field along c": 154.0, "mean": -39.1}, "equal_relaxation_times": {"field along a": -266.0, "field along b": 96.3, "field along c": 282.0, "mean": 37.3}}, "LAK": {"equal_mean_free_paths": {"field along a": -444.0, "field along b": 44.3, "field along c": 255.0, "mean": -48.0}, "equal_relaxation_times": {"field along a": -414.0, "field along b": 150.0, "field along c": 447.0, "mean": 60.7}}, "HSE06": {"equal_mean_free_paths": {"field along a": -826.0, "field along b": 98.7, "field along c": 700.0, "mean": -8.89}, "equal_relaxation_times": {"field along a": -683.0, "field along b": 324.0, "field along c": 1180.0, "mean": 273.0}}}, "its_mean_for_equal_paths": {"sign": "All 4 methods with a value have it negative, though they share that assumption.", "range_across_methods_1e-10_m3_C": 39.1, "as_percent_of_their_mean_size": 110.0, "equal_times_give_the_opposite_sign_in": ["r²SCAN", "PBEsol", "LAK", "HSE06"]}, "by_band_in_r²SCAN_for_equal_paths": {"about": "The bands near the Fermi level, upwards in energy, but for those with next to no part. Two that a screw axis sticks together on a face of the zone count as one.", "bands": [{"percent_of_the_conductivity": 47.9, "part_of_the_mean_Hall_coefficient_1e-10_m3_C": 270.0}, {"percent_of_the_conductivity": 52.1, "part_of_the_mean_Hall_coefficient_1e-10_m3_C": -313.0}]}, "magnetoresistance": {"about": "The rise of the resistivity in a field, in % and to no finer than 0.001, for equal paths. It depends only on the field times the path. A mean is over fields and currents along x, y and z. These values have no lab check.", "transverse_mean": {"r²SCAN": {"100 T nm": 7.2, "1000 T nm": 230.0}, "PBEsol": {"100 T nm": 5.6, "1000 T nm": 180.0}, "LAK": {"100 T nm": 7.7, "1000 T nm": 260.0}, "HSE06": {"100 T nm": 13.0, "1000 T nm": 450.0}}, "longitudinal_mean": {"r²SCAN": {"100 T nm": 1.4, "1000 T nm": 19.0}, "PBEsol": {"100 T nm": 1.2, "1000 T nm": 18.0}, "LAK": {"100 T nm": 1.5, "1000 T nm": 20.0}, "HSE06": {"100 T nm": 1.9, "1000 T nm": 18.0}}, "in_r²SCAN_at_100_T_nm": {"field along x": {"current along x": 2.0, "current along y": 9.5, "current along z": 16.0}, "field along y": {"current along x": 1.7, "current along y": 0.23, "current along z": 1.2}, "field along z": {"current along x": 7.9, "current along y": 6.7, "current along z": 1.8}}}, "Fermi_surface": {"r²SCAN": {"rho_lambda_1e-16_ohm_m2": {"along a": 451.0, "along b": 169.0, "along c": 359.0, "mean": 274.0}, "mean_speed_1e5_m_s": 3.1, "ballistic_conductance_1e15_S_m2": {"(001)": 0.0226, "(100)": 0.0187, "(010)": 0.0369, "(110)": 0.0336, "(101)": 0.0218, "(011)": 0.0344, "(111)": 0.0321}}, "PBEsol": {"rho_lambda_1e-16_ohm_m2": {"along a": 318.0, "along b": 132.0, "along c": 254.0, "mean": 205.0}, "mean_speed_1e5_m_s": 2.82, "ballistic_conductance_1e15_S_m2": {"(001)": 0.0314, "(100)": 0.0261, "(010)": 0.048, "(110)": 0.044, "(101)": 0.0302, "(011)": 0.0449, "(111)": 0.0422}}, "LAK": {"rho_lambda_1e-16_ohm_m2": {"along a": 481.0, "along b": 177.0, "along c": 388.0, "mean": 291.0}, "mean_speed_1e5_m_s": 3.22, "ballistic_conductance_1e15_S_m2": {"(001)": 0.0209, "(100)": 0.0176, "(010)": 0.0351, "(110)": 0.0319, "(101)": 0.0204, "(011)": 0.0327, "(111)": 0.0304}}, "HSE06": {"rho_lambda_1e-16_ohm_m2": {"along a": 992.0, "along b": 259.0, "along c": 748.0, "mean": 483.0}, "mean_speed_1e5_m_s": 4.23, "ballistic_conductance_1e15_S_m2": {"(001)": 0.0112, "(100)": 0.00925, "(010)": 0.0229, "(110)": 0.0204, "(101)": 0.0111, "(011)": 0.0211, "(111)": 0.0193}}}, "at_0_K": {"Hall_coefficient_1e-10_m3_C": {"r²SCAN": {"equal_mean_free_paths": {"field along a": -1010.0, "field along b": 55.0, "field along c": 337.0, "mean": -207.0}, "equal_relaxation_times": {"field along a": -931.0, "field along b": 170.0, "field along c": 622.0, "mean": -46.3}}, "PBEsol": {"equal_mean_free_paths": {"field along a": -623.0, "field along b": 67.9, "field along c": 144.0, "mean": -137.0}, "equal_relaxation_times": {"field along a": -546.0, "field along b": 115.0, "field along c": 349.0, "mean": -27.6}}, "LAK": {"equal_mean_free_paths": {"field along a": -1130.0, "field along b": 48.2, "field along c": 341.0, "mean": -247.0}, "equal_relaxation_times": {"field along a": -1060.0, "field along b": 168.0, "field along c": 613.0, "mean": -92.1}}, "HSE06": {"equal_mean_free_paths": {"field along a": -3450.0, "field along b": -29.1, "field along c": 1080.0, "mean": -801.0}, "equal_relaxation_times": {"field along a": -3370.0, "field along b": 405.0, "field along c": 1880.0, "mean": -364.0}}}, "largest_change_of_a_component_with_finer_meshes_and_sheets_in_r²SCAN": {"equal_mean_free_paths": {"1e-10_m3_C": 1.1, "percent_of_the_largest_component": 0.1}, "equal_relaxation_times": {"1e-10_m3_C": 0.86, "percent_of_the_largest_component": 0.1}}}, "copper_calculated_likewise": {"Hall_coefficient_at_295_K_1e-10_m3_C": {"with_the_phonons'_scattering": {"r²SCAN": -0.399, "PBEsol": -0.389, "RPBE": -0.477}, "equal_mean_free_paths": {"r²SCAN": -0.357, "PBEsol": -0.358, "LAK": -0.35, "HSE06": -0.375}, "equal_relaxation_times": {"r²SCAN": -0.452, "PBEsol": -0.453, "LAK": -0.444, "HSE06": -0.472}}, "transverse_magnetoresistance_at_100_T_nm_percent": {"r²SCAN": 0.027, "PBEsol": 0.027, "LAK": 0.027, "HSE06": 0.028}}, "structure_in_r²SCAN": {"conventional_cell": {"lengths_A": [6.3262, 3.7296, 7.0341], "angles_deg": [90.0, 90.0, 90.0]}, "primitive_vectors_A": [[6.3262, 0.0, 0.0], [0.0, 3.7296, 0.0], [0.0, 0.0, 7.0341]], "fractional_sites": [["Sc", 0.0198, 0.25, 0.1858], ["Sc", 0.4802, 0.75, 0.6858], ["Sc", 0.9802, 0.75, 0.8142], ["Sc", 0.5198, 0.25, 0.3142], ["Ni", 0.1403, 0.25, 0.5609], ["Ni", 0.3597, 0.75, 0.0609], ["Ni", 0.8597, 0.75, 0.4391], ["Ni", 0.6403, 0.25, 0.9391], ["P", 0.2669, 0.25, 0.8826], ["P", 0.2331, 0.75, 0.3826], ["P", 0.7331, 0.75, 0.1174], ["P", 0.7669, 0.25, 0.6174]]}, "notes_on_the_results": {"doubts": ["In r²SCAN, PBEsol, LAK and HSE06 its Fermi surface is small, so a slight shift of its bands or slight doping could change these values greatly.", "In HSE06 the program found a gap on its coarse mesh, and warned that it may be false.", "The mean Hall coefficient's sign depends on the scattering: r²SCAN's for equal paths is the opposite of that for equal times, and so may be wrong.", "In r²SCAN its bands' parts of the mean Hall coefficient for equal paths nearly cancel, so unequal scattering could change even its sign.", "In r²SCAN its ρλ differs 2.7-fold between directions, so a polycrystal's Hall coefficient can lie far from this mean."]}, "run_times": ["r²SCAN relaxation of the crystal, with a search for lower electronic states, in our DFT code (12 atoms): 282 s on 32 vCPUs (Intel Xeon).", "r²SCAN Fermi sheets at 295 K, with their orbits in a magnetic field, in our DFT code (12 atoms): 56 s on 16 vCPUs (AMD EPYC).", "r²SCAN Fermi sheets at 0 K, with their orbits in a magnetic field, in our DFT code, 2 runs (12 atoms): 30 to 50 s each on 16 vCPUs (AMD EPYC 9R45, Intel Xeon).", "PBEsol Fermi sheets at 295 K, with their orbits in a magnetic field, in our DFT code (12 atoms): 59 s on 16 vCPUs (Intel Xeon).", "PBEsol Fermi sheets at 0 K, with their orbits in a magnetic field, in our DFT code (12 atoms): 23 s on 16 vCPUs (AMD EPYC).", "LAK Fermi sheets at 295 K, with their orbits in a magnetic field, in our DFT code (12 atoms): 59 s on 16 vCPUs (AMD EPYC).", "LAK Fermi sheets at 0 K, with their orbits in a magnetic field, in our DFT code (12 atoms): 59 s on 16 vCPUs (Intel Xeon).", "HSE06 Fermi sheets at 295 K, with their orbits in a magnetic field, in our DFT code (12 atoms): 242 s on 16 vCPUs (AMD EPYC 9755).", "HSE06 Fermi sheets at 0 K, with their orbits in a magnetic field, in our DFT code (12 atoms): 183 s on 16 vCPUs (AMD EPYC 9755).", "r²SCAN Fermi sheets at 295 K, for the sum over their triangles, in our DFT code (12 atoms): 76 s on 16 vCPUs (AMD EPYC).", "PBEsol Fermi sheets at 295 K, for the sum over their triangles, in our DFT code (12 atoms): 111 s on 16 vCPUs (Intel Xeon).", "LAK Fermi sheets at 295 K, for the sum over their triangles, in our DFT code (12 atoms): 143 s on 16 vCPUs (Intel Xeon).", "HSE06 Fermi sheets at 295 K, for the sum over their triangles, in our DFT code (12 atoms): 303 s on 16 vCPUs (AMD EPYC)."]}